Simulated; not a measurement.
{"formula": "AgZnAl2", "space_group": "R-3m", "property": "surface energy and work function", "of": {"face": "(1 0 -1 1)", "terminations": ["Al, with Ag at 0.63 Å beneath it as cut", "Zn, with Al at 0.64 Å beneath it as cut"]}, "method": {"name": "r²SCAN on a slab", "program": "dft", "known_error": "In our r²SCAN tests, work functions were 0.2 eV too low on average and up to 0.7 (37 faces of 16 crystals), and five elements' mean surface energies within 21% of measurement; compounds' are untested."}, "notes": ["The surface stress is rough: in our test on one face of a metal, it went from 0.8 to 1.9 N/m with the mesh and the thickness.", "The slab's two sides differ, so its energy and stress are their means, and any pair of numbers is in the order of the terminations.", "The slab is bare and stoichiometric. A learned potential (PET-OMat) chose its cut and starting positions, from which r²SCAN relaxed it, with its middle held. A reconstruction may have been missed, and no other thickness was tried."], "values": {"mean_surface_energy_J_per_m2": 0.88, "work_function_eV": [4.32, 4.18], "mean_tensile_surface_stress_averaged_over_directions_N_per_m": 1.4, "outer_atoms_move_out_from_slab_middle_A": [{"Al": -0.22}, {"Zn": -0.37}]}, "structure": {"cell": {"a": 2.933, "c": 25.709}, "sites": [["Ag", "3a", 0, 0, 0], ["Zn", "3b", 0, 0, 0.5], ["Al", "6c", 0, 0, 0.2482]], "relaxed_in": "r²SCAN", "starting_structure": "a calculated one from the Alexandria database", "slab": {"atoms": 24, "thickness_A": 15.2, "surface_cell": {"a": 2.93, "b": 8.74, "gamma": 99.7}}}, "ground_state": {"method": "r²SCAN", "program": "dft", "energy_above_hull_meV_per_atom": 28, "magnetic_order": "none"}, "notes_on_the_results": {"notes": ["The cut breaks 15.8 Al–Al (2.93 Å), 11.9 Zn–Al (2.70 Å), 7.9 Ag–Ag (2.93 Å), 7.9 Ag–Al (2.77 Å) and 7.9 Zn–Zn (2.93 Å) bonds per nm², for the two new faces together.", "Another cut of this face gives 0.84 J/m²."]}, "run_times": {"this_property": ["The learned potential PET-OMat, first guess at the structure, which DFT may not use (4 atoms): 12 s on 4 vCPUs (AMD EPYC).", "The learned potential PET-OMat, screening and relaxations of candidate slabs, 3 runs (at most 112 atoms): from 19 s (1 face) to 2.2 min (13 faces) on 16 vCPUs, summing to 3.0 min.", "r²SCAN relaxation in a fixed cell (28 atoms, 52 k-points, cell with vacuum, 5 steps): 4 s on one H100 GPU.", "r²SCAN relaxation in a fixed cell, 2 runs (8 atoms, 169 k-points, cell with vacuum): 20 s (4 steps) and 42 s (5 steps) on 4 vCPUs (Intel Xeon).", "r²SCAN relaxation in a fixed cell, 2 runs (cell with vacuum): 32 s (24 atoms, 65 k-points, 4 steps) and 50 s (48 atoms, 35 k-points, 5 steps) on 16 vCPUs (AMD EPYC).", "r²SCAN single point (28 atoms, 114 k-points, cell with vacuum): 3 s on one H100 GPU.", "r²SCAN single point, 5 runs: from 19 s (8 atoms, 361 k-points, cell with vacuum) to 2.1 min (4 atoms, 3,458 k-points) on 4 vCPUs (Intel Xeon), summing to 4.3 min.", "r²SCAN single point, 3 runs: from 25 s (8 atoms, 1,820 k-points) to 2.0 min (24 atoms, 133 k-points, cell with vacuum) on 16 vCPUs, summing to 3.8 min.", "Together these used 2.6 vCPU-hours and 7 s of an H100.", "These runs were for 5 cuts of its faces together."]}}